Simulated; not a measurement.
{"formula": "Mo2Cu3Ga8", "space_group": "I-43d", "property": "surface energy and work function", "of": {"face": "(1 1 0)", "terminations": ["CuGa2, with Cu2Ga2 at 0.16 Å beneath it as cut", "Ga, with Mo at 1.42 Å beneath it as cut"]}, "method": {"name": "r²SCAN on a slab", "program": "dft", "known_error": "In our r²SCAN tests, work functions were 0.2 eV too low on average and up to 0.7 (37 faces of 16 crystals), and five elements' mean surface energies within 21% of measurement; compounds' are untested."}, "notes": ["The surface stress is rough: in our test on one face of a metal, it went from 0.8 to 1.9 N/m with the mesh and the thickness.", "The cut breaks 18.0 Ga–Ga (2.71 to 3.25 Å), 15.0 Cu–Ga (2.55 to 2.67 Å), 8.0 Mo–Ga (2.56 to 2.60 Å) and 4.0 Mo–Cu (2.74 Å) bonds per nm², for the two new faces together.", "The slab's two sides differ, so its energy and stress are their means, and any pair of numbers is in the order of the terminations.", "The slab is bare and stoichiometric. A learned potential (PET-OMat) chose its cut and starting positions, from which r²SCAN relaxed it, with its middle held. A reconstruction may have been missed, and no other thickness was tried."], "caution": "Some of these results are doubtful; see the notes after them.", "values": {"mean_surface_energy_J_per_m2": 1.53, "work_function_eV": [4.28, 4.34], "mean_tensile_surface_stress_averaged_over_directions_N_per_m": 1.2, "outer_atoms_move_out_from_slab_middle_A": [{"Cu": -0.04, "Ga": {"least": -0.3, "greatest": 0.29}}, {"Ga": 0.28}]}, "structure": {"cell": {"a": 11.901}, "sites": [["Mo", "16c", 0.0208, 0.0208, 0.0208], ["Cu", "24d", 0.0196, 0, 0.25], ["Ga", "16c", 0.145, 0.145, 0.145], ["Ga", "48e", 0.1098, 0.378, 0.8778]], "relaxed_in": "r²SCAN", "starting_structure": "a calculated one from the Materials Project", "slab": {"atoms": 104, "thickness_A": 16.8, "surface_cell": {"a": 10.31, "b": 10.31, "gamma": 109.5}}}, "ground_state": {"method": "r²SCAN", "program": "dft", "energy_above_hull_meV_per_atom": 0, "magnetic_order": "none"}, "notes_on_the_results": {"notes": ["Relaxing forms new Cu–Ga bonds of 2.39 Å in place of severed ones.", "It moves Ga atoms by up to 2.4 Å, so the values are of a face that has rearranged, and may no longer end as it was cut.", "Another cut of this face gives 1.46 J/m², as the mean of its two sides."]}, "run_times": {"this_property": ["The learned potential PET-OMat, first guess at the structure, which DFT may not use (52 atoms): 11 s on 4 vCPUs (AMD EPYC).", "The learned potential PET-OMat, screening and relaxations of candidate slabs, 2 runs (at most 112 atoms): 93 s (1 face) and 3.1 min (2 faces) on 16 vCPUs.", "r²SCAN relaxation in a fixed cell, 4 runs (104 atoms, 16 k-points, cell with vacuum): from 9.2 min (7 steps) to 24 min (14 steps) on 16 vCPUs (Intel Xeon), summing to 63 min.", "r²SCAN single point, 6 runs: from 4.7 min (104 atoms, 25 k-points, cell with vacuum) to 14 min (104 atoms, 36 k-points, cell with vacuum) on 16 vCPUs (Intel Xeon), summing to 51 min.", "Together these used 32 vCPU-hours.", "These runs were for 4 cuts of its faces together."]}}